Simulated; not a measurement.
{"formula": "Li2PtF6", "space_group": "P4_2/mnm", "property": "electric field gradients and quadrupole couplings", "method": {"name": "r²SCAN", "program": "dft", "known_error": "In our tests on 74 crystals, 83 quadrupole couplings of various elements lay typically 10% from the measured ones, and within 25% four times in five, though small ones can be far off."}, "notes": ["The gradients are for atoms at rest. Vzz is the tensor's principal value of largest size. A coupling is the size of eQVzz/h, for the isotope's tabulated quadrupole moment Q (Stone, IAEA, INDC(NDS)-0833, 2021). A site's number counts its element's sites in the structure's order.", "Spin–orbit coupling is left out, which can move the gradients at and beside Pt. In our tests it moved some heavy elements' by next to nothing, and Bi's in Bi₂Se₃ by over half.", "The remaining notes are on the crystal's structure and ground state.", "In our tests on compounds of Rh, Ir, Pd, Pt or Au with oxygen or a halogen, the gap in r²SCAN was typically 30 to 50% narrower than HSE06's, which may itself be too wide.", "With spin–orbit coupling a gap in r²SCAN is usually too narrow, so it needn't be nearer the real one than the gap without."], "values": {"sites": {"Li": {"Vzz_1e21_V_per_m2": 0.028, "asymmetry": 0.75, "Vzz_axis": "along c", "isotope": "7Li", "quadrupole_coupling_size_MHz": 0.027, "highest_NQR_line_MHz": 0.015}, "Pt": {"Vzz_1e21_V_per_m2": null}, "F1": {"Vzz_1e21_V_per_m2": 21.4, "asymmetry": 0.16}, "F2": {"Vzz_1e21_V_per_m2": 21.3, "asymmetry": 0.19}}}, "structure": {"cell": {"a": 4.625, "c": 9.115}, "sites": [["Li", "4e", 0, 0, 0.3366], ["Pt", "2a", 0, 0, 0], ["F", "4f", 0.2973, 0.2973, 0], ["F", "8j", 0.3063, 0.3063, 0.3379]], "relaxed_in": "r²SCAN", "starting_structure": "a measured one from the Crystallography Open Database"}, "ground_state": {"method": "r²SCAN", "program": "dft", "energy_above_hull_meV_per_atom": 0, "magnetic_order": "none"}, "notes_on_the_results": {"notes": ["In 10²¹ V/m², Vzz comes out as +2.87 (asymmetry 0.34) at Pt. That isn't given as a value, since it's what is left of large parts that cancel, on which our codes have disagreed."]}, "run_times": {"this_property": ["r²SCAN single point with electric field gradients (18 atoms, 192 k-points): 9 s on 4 vCPUs (AMD EPYC)."]}}